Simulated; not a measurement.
{"property": "local vibrational modes of a defect", "host": "bulk 2H-WSe₂", "formula": "WSe2", "defect": "N on a site of Se paired with O on a site of Se", "symbol": "N_Se–O_Se", "charge": "-1", "space_group_of_the_host": "P6_3/mmc", "series": ["Local modes of N on a site of Se paired with another defect, in bulk 2H-WSe₂", "Local modes of N_Se–O_Se in bulk 2H-WSe₂, by charge", "Local modes of N_Se–O_Se(-1) across hosts"], "method": "Every value is calculated by DFT, and not measured, in the plane-wave PAW program VASP 6.6.1, and is in the meta-GGA r²SCAN unless it's under another method's name. The cell has 72 sites, on the measured lattice (Schutte et al., Journal of Solid State Chemistry, 1987, doi:10.1016/0022-4596(87)90057-0), with one mean-value k-point, a cutoff of 500 eV and the PAW files N_GW_new, O_GW_new, Se_GW and W_sv_GW. Its charge has a uniform background, and its forces no correction for that. Each run began with a rough one in PBEsol, from neutral atoms, whose mismatch in charge can set off a BRMIX warning there. The form and spin that it starts from were the lowest at this charge in HSE06, in a search of many sites, shapes and spins in our DFT code, on an earlier build, in which this charge is stable for some Fermi levels. That leaves out states whose carrier spreads into the host's bands. Such a search misses a lower form in about 4% of cases. r²SCAN relaxed that start, and moved each light atom (N#1 and O#2) by ±0.02 Å along three axes. The other force constants began as the perfect supercell's in r²SCAN, with guessed springs for new bonds. Those that a local mode needs were then calculated, by further moves along it, until at least 95% of it lay along calculated moves. That analysis is by our own code. To compare methods, the screened hybrid HSE06 and the GGAs PBEsol and RPBE were each set to relax the defect in that cell, and to move it there along the highest of those modes, up to three (only the highest of a degenerate set), allowing for a small change in their shape. All keep that one lattice. Each method's own would change its values. There is no dispersion term, spin–orbit coupling, temperature or zero-point expansion of the lattice.", "lab_check": "For modes of heavier atoms, r²SCAN passed a check against 45 measured lines in semiconductors, with none in an oxide. It found no mode for one. Its harmonic values of the rest were 2.0% off on average and 9% at worst, and its changes between defects in one host were 8% off, with the right sign in 269 of the 270 that were over 3%. HSE06 was about 2% off, and PBEsol and RPBE 3 to 4% too low. Over both H and heavier atoms, 45 isotope shifts were 4.6% off. Most of the measured lines were read in abstracts, reviews and tables, and no mode in a gap of the host's bands was among them.", "known_error": "In 95 defects in oxides, nitrides and other crystals with wide gaps, a cell of about twice this size changed local modes by 0.5% on average and 2.6% at most, but for one that relaxed otherwise. A 2×2×2 k-mesh changed those of about 120 defects by 0.2% on average and 3% at most. Harder PAW files at 950 eV changed 115 defects' modes by 0.5% on average and 7% at most. Moving every atom changed three defects' by at most 0.2%. A mode near a band's edge can count as local in one cell and not in another, and one can be missed if it's weakly localised, above all in a gap, or if it lies mostly on a displaced neighbour. Under 1,000 cm⁻¹ HSE06's values, which come from its forces, are now and then rough. ", "definitions": "A local mode here lies outside the perfect crystal's phonon bands (over 1% above their top, or in a gap and 2.5% clear of them), and has at least 30% of its kinetic energy on the light atoms and their neighbours. The defect's other atoms may have modes of their own, which are given apart, and only where they were calculated and lie over 2% above the bands. The point group is that of the atoms within about 3 Å of the defect, to 0.05 Å. Modes that it makes degenerate are given as one, at their mean, since the cell's shape and its k-points can split them, and can lower the point group too. Wavenumbers are harmonic unless they're called anharmonic, and are for each element's commonest isotope. Whether a mode shows in infrared absorption or Raman scattering isn't calculated. A light atom's force constants and own wavenumbers are with every other atom held, along its three principal axes, and aren't lines of a spectrum. Its quartiles are those of the wavenumbers among which its kinetic energy along that axis is shared once all atoms move. Inside the host's bands these are rough, since they rest mostly on the perfect crystal's force constants, and are no sharp lines. A small v is a vacancy.", "structure_in_r²SCAN": {"shape": "One N lies 0.52 Å from a 3-fold site of Se, with 3 W at 2.02 Å and 1 O at 2.39 Å. One O lies 0.43 Å from a 3-fold site of Se, with 3 W at 2.09 Å and 1 N at 2.39 Å. Those two atoms are 2.39 Å apart.", "point_group": "C3v", "atoms_Å": {"N#1": "0.000 0.000 0.000", "O#2": "0.000 0.000 2.387", "W#3": "-1.446 -0.833 1.134", "W#4": "-0.006 1.669 1.136", "W#5": "1.444 -0.839 1.135", "Se#6": "1.584 2.785 -0.505"}, "largest_force_left_eV/Å": 0.006}, "electrons_in_r²SCAN": {"net_spin_μB": 0, "least_gap_within_one_spin_at_the_k_point_eV": 1.46, "energies_of_other_net_spins_above_it_unrelaxed_eV": {"2 μB": 1.47}}, "top_of_the_host's_phonon_bands_in_r²SCAN": "313 cm⁻¹, from the force constants of a perfect cell of 120 sites. Those lack the long-range field of the longest longitudinal optical waves, which may lie higher, or in a gap. Without that field a gap among the optical bands can also close, and a mode in it then isn't listed.", "local_modes": [{"r²SCAN_wavenumber_cm⁻¹": 712, "degeneracy": 1, "lies": "127% above the host's phonon bands", "motion": "It's shared by N#1 and O#2.", "shares_of_its_kinetic_energy": {"N#1": 0.6, "O#2": 0.39}, "moves_for_a_longest_of_1": {"N#1": "0.00 0.00 -1.00", "O#2": "0.00 0.00 0.76"}, "changes_of_bonds_with_those_moves": {"N#1–W#3": 0.58, "N#1–W#4": 0.58, "N#1–W#5": 0.58, "N#1–O#2": 1.76, "O#2–W#4": 0.47, "O#2–W#3": 0.47, "O#2–W#5": 0.47}, "direction_of_N#1's_move": "0° from the c axis", "isotopes_in_r²SCAN": [{"change": "¹⁵N in place of ¹⁴N at N#1", "wavenumber_cm⁻¹": 698, "shift_cm⁻¹": -13.8}, {"change": "¹⁸O in place of ¹⁶O at O#2", "wavenumber_cm⁻¹": 697, "shift_cm⁻¹": -14.7}], "by_method_cm⁻¹": {"r²SCAN": 712, "HSE06": 726, "PBEsol": 699, "RPBE": 677}, "methods'_range_as_%_of_their_mean": 7.0}, {"r²SCAN_wavenumber_cm⁻¹": 555, "degeneracy": 2, "split_in_this_cell_into_cm⁻¹": [557, 554], "lies": "77% above the host's phonon bands", "shares_of_its_kinetic_energy": {"N#1": 0.95}, "isotopes_in_r²SCAN": [{"change": "¹⁵N in place of ¹⁴N at N#1", "wavenumber_cm⁻¹": 537, "shift_cm⁻¹": -17.8}], "by_method_cm⁻¹": {"r²SCAN": 557, "HSE06": 562, "PBEsol": 550, "RPBE": 539}, "methods'_range_as_%_of_their_mean": 4.1}, {"r²SCAN_wavenumber_cm⁻¹": 515, "degeneracy": 1, "lies": "64% above the host's phonon bands", "motion": "It's shared by N#1 and O#2.", "shares_of_its_kinetic_energy": {"O#2": 0.56, "N#1": 0.36, "W#3": 0.03, "W#4": 0.03, "W#5": 0.03}, "moves_for_a_longest_of_1": {"N#1": "-0.01 0.01 0.85", "O#2": "0.00 0.00 1.00", "W#3": "0.01 0.00 -0.06", "W#4": "0.00 -0.01 -0.06", "W#5": "-0.01 0.00 -0.06"}, "changes_of_bonds_with_those_moves": {"N#1–W#3": -0.52, "N#1–W#4": -0.53, "N#1–W#5": -0.51, "N#1–O#2": 0.15, "O#2–W#4": 0.63, "O#2–W#3": 0.64, "O#2–W#5": 0.63}, "direction_of_O#2's_move": "0° from the c axis", "isotopes_in_r²SCAN": [{"change": "¹⁵N in place of ¹⁴N at N#1", "wavenumber_cm⁻¹": 508, "shift_cm⁻¹": -6.7}, {"change": "¹⁸O in place of ¹⁶O at O#2", "wavenumber_cm⁻¹": 497, "shift_cm⁻¹": -17.8}], "by_method_cm⁻¹": {"r²SCAN": 515, "HSE06": 524, "PBEsol": 502, "RPBE": 493}, "methods'_range_as_%_of_their_mean": 6.2}, {"r²SCAN_wavenumber_cm⁻¹": 435, "degeneracy": 2, "split_in_this_cell_into_cm⁻¹": [436, 434], "lies": "39% above the host's phonon bands", "shares_of_its_kinetic_energy": {"O#2": 0.95}, "isotopes_in_r²SCAN": [{"change": "¹⁸O in place of ¹⁶O at O#2", "wavenumber_cm⁻¹": 412, "shift_cm⁻¹": -23.6}]}, {"r²SCAN_wavenumber_cm⁻¹": 153, "degeneracy": "unclear, as this cell splits it from a partner, or mixes it with another mode, or its partner was missed", "lies": "in the gap between the host's phonon bands, from 147 to 175 cm⁻¹", "motion": "It's mostly a motion of other atoms, with under a tenth of its kinetic energy on N#1 and O#2.", "shares_of_its_kinetic_energy": {"W#3": 0.12, "W#4": 0.12, "W#5": 0.12, "Se#6": 0.06}, "moves_for_a_longest_of_1": {"N#1": "0.27 -0.12 -0.02", "O#2": "0.38 -0.20 0.00", "W#3": "0.04 0.94 0.02", "W#4": "-0.81 -0.47 0.06", "W#5": "0.79 -0.44 -0.09", "Se#6": "-0.73 -0.48 0.49"}, "changes_of_bonds_with_those_moves": {"N#1–W#3": -0.25, "N#1–W#4": -0.24, "N#1–W#5": 0.46, "O#2–W#4": -0.25, "O#2–W#3": -0.23, "O#2–W#5": 0.44}}], "light_atoms_in_r²SCAN": [{"atom": "N#1", "neighbours_Å": {"W#3": 2.018, "W#4": 2.019, "W#5": 2.02, "O#2": 2.387}, "principal_axes": [{"axis": "0.00 0.00 1.00", "force_constant_eV/Å²": 20.5, "own_wavenumber_cm⁻¹": 631, "quartiles_cm⁻¹": [510, 710, 710]}, {"axis": "-0.73 0.69 0.00", "force_constant_eV/Å²": 15.4, "own_wavenumber_cm⁻¹": 547, "quartiles_cm⁻¹": [560, 560, 560]}, {"axis": "0.69 0.73 0.00", "force_constant_eV/Å²": 15.2, "own_wavenumber_cm⁻¹": 544, "quartiles_cm⁻¹": [550, 550, 550]}]}, {"atom": "O#2", "neighbours_Å": {"W#4": 2.086, "W#3": 2.087, "W#5": 2.087, "N#1": 2.387}, "principal_axes": [{"axis": "0.00 0.00 1.00", "force_constant_eV/Å²": 20.6, "own_wavenumber_cm⁻¹": 592, "quartiles_cm⁻¹": [510, 510, 710]}, {"axis": "-0.57 0.82 0.00", "force_constant_eV/Å²": 10.9, "own_wavenumber_cm⁻¹": 430, "quartiles_cm⁻¹": [440, 440, 440]}, {"axis": "0.82 0.57 0.00", "force_constant_eV/Å²": 10.8, "own_wavenumber_cm⁻¹": 428, "quartiles_cm⁻¹": [430, 430, 430]}]}], "bonds_by_method_Å": {"mean from N#1 to W#3, W#4 and W#5": {"r²SCAN": 2.019, "HSE06": 2.011, "PBEsol": 2.018, "RPBE": 2.034}, "mean from O#2 to W#4, W#3 and W#5": {"r²SCAN": 2.087, "HSE06": 2.077, "PBEsol": 2.088, "RPBE": 2.108}}, "host_crystal": {"primitive_cell_Å": ["3.2820 0.0000 0.0000", "-1.6410 2.8423 0.0000", "0.0000 0.0000 12.9600"], "supercell_matrices": {"72 sites": [[-2, 2, 0], [-4, -2, 0], [1, 0, 1]]}}, "run_times": ["r²SCAN relaxation, force constants and local modes, in VASP, in the small cell (72 atoms): 1,836 s on 32 vCPUs (AMD EPYC).", "HSE06 relaxation and displacements, in VASP, in the small cell (72 atoms): 9,002 s on 32 vCPUs (Intel Xeon).", "PBEsol relaxation and displacements, in VASP, in the small cell (72 atoms): 692 s on 16 vCPUs (Intel Xeon).", "RPBE relaxation and displacements, in VASP, in the small cell (72 atoms): 623 s on 16 vCPUs (Intel Xeon).", "r²SCAN single point at another spin, in VASP, in the small cell (72 atoms): 271 s on 32 vCPUs (Intel Xeon)."]}